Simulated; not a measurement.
{"formula": "CaAl2Si2O8", "space_group": "P-1", "property": "orbital make-up of the electronic states", "method": {"name": "r²SCAN, with Löwdin's projections of the states", "program": "our DFT code", "known_error": "In our tests on 61 crystals, our DFT code and VASP agreed within 0.05 eV on a centre and 1 point on a share nine times in ten, but another choice of orbitals often changes a share by 10 to 60% of itself, and typically moves a centre by 0.1 eV, or by 0.3 for an early metal's d and 0.7 for a metal's p."}, "notes": ["Our DFT code projects the states on free atoms' orbitals, made orthogonal by Löwdin's method, and our own script averages over energy, so counts and shares are approximate.", "A shell's centre is the mean energy of the middle 80% of its filled states, over all its element's atoms, and its marks are the means around their 10% and 90% points. Its count includes its share of the bonds, so a formally empty shell has one too.", "What a shell has below the lowest energy that is counted, as in the 2s bands of N, O and F, is left out, so its count can be short.", "Energies are from the valence-band top, and states are counted down to −12 eV. A shell may have gaps between its marks, so its centre is a mean and needn't be a level. Weight in a distant band can pull a mark far out, and the centre too.", "The shares of the highest filled and the lowest empty state are means over any states that are degenerate with them. Those within 0.3 eV can differ, since a flatter band nearby can outweigh that state.", "The empty d shell of Ca is projected on for the shares, and not for the counts.", "The d shell of Ca is wide enough to take in part of the neighbours' states, so its weight in the filled states can be too high.", "The remaining notes are on the crystal's structure and ground state.", "A crystal with this formula and space group has been made, but this one began from another, predicted structure, and needn't have the same arrangement of atoms.", "The gap in r²SCAN is typically 20 to 30% too narrow, by our tests."], "caution": "Some of these results are doubtful; see the notes after them.", "structure": {"cell": {"a": 7.081, "b": 7.599, "c": 7.709, "alpha": 113.82, "beta": 108.28, "gamma": 99.07}, "sites": [["Ca", "2i", 0.1025, 0.253, 0.3264], ["Al", "2i", 0.2104, 0.846, 0.1696], ["Al", "2i", 0.313, 0.581, 0.8048], ["Si", "2i", 0.2346, 0.1789, 0.8017], ["Si", "2i", 0.371, 0.7998, 0.5603], ["O", "2i", 0.0234, 0.1032, 0.8297], ["O", "2i", 0.1594, 0.7087, 0.9085], ["O", "2i", 0.2055, 0.3121, 0.6802], ["O", "2i", 0.2576, 0.9624, 0.6595], ["O", "2i", 0.2759, 0.5975, 0.5733], ["O", "2i", 0.3099, 0.7372, 0.3204], ["O", "2i", 0.3756, 0.1048, 0.3003], ["O", "2i", 0.4274, 0.3123, 0.0242]], "relaxed_in": "r²SCAN", "starting_structure": "a calculated one from the Alexandria database"}, "values": {"filled_shells": {"Al 3p": {"electrons_per_atom": 0.7, "centre_eV": -3.18, "lower_mark_eV": -5.2, "upper_mark_eV": -1.2}, "Si 3p": {"electrons_per_atom": 0.9, "centre_eV": -4.11, "lower_mark_eV": -6.1, "upper_mark_eV": -1.9}, "O 2p": {"electrons_per_atom": 5.2, "centre_eV": -2.32, "lower_mark_eV": -5.4, "upper_mark_eV": -0.5}}, "shares_within_0.3_eV_of_the_valence_band_top_percent": {"O 2p": 97, "Ca 3d": 1, "Al 3p": 1, "the rest": 1}, "shares_within_0.3_eV_of_the_conduction_band_bottom_percent": {"Al 3p": 3, "Ca 3d": 3, "O 2p": 2, "Si 3p": 1, "the rest": 91}, "shares_of_the_highest_filled_state_percent": {"O 2p": 98, "Ca 3d": 1, "the rest": 1}, "shares_of_the_lowest_empty_state_percent": {"Ca 3d": 2, "Al 3p": 1, "the rest": 96}}, "ground_state": {"method": "r²SCAN", "program": "our DFT code", "energy_above_hull_meV_per_atom": 19, "magnetic_order": "none"}, "notes_on_the_results": {"notes": ["The rest of the states lies in shells that aren't named, such as most elements' outer s, or in no orbital, as between the atoms. At the conduction-band bottom it is so large that the named shells are a poor description. Most metals' empty p shells aren't projected on, so their neighbours' counts and shares take in part of that weight.", "The remaining notes are on the crystal's structure and ground state.", "Another structure of this formula, one from the Materials Project in space group P-3c1, lies 19 meV per atom below the crystal."]}, "run_times": {"this_property": ["Our DFT code, r²SCAN single point with density of states, 2 runs (26 atoms, 4×4×4 k-mesh, 9×9×9 k-mesh for the density of states): 65 to 66 s each on 16 vCPUs (AMD EPYC).", "Of these, the runs added for the analysis of the shells (methods run: r²SCAN) used 17 vCPU-minutes.", "Of these, the runs added for the analysis of the band edges (methods run: r²SCAN) used 18 vCPU-minutes.", "A calculation may also rest on runs that weren't added for it."]}}